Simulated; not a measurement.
{"formula": "Bi2Pt2O7", "space_group": "Fd-3m", "property": "point defect", "of": {"defect": "Pt vacancy"}, "method": {"name": "HSE06 supercell at one k-point, with the atoms held where r²SCAN left them after a search in PBEsol, and corrected for its size", "program": "VASP 6.6.1, with our DFT code for the band gap and the permittivities, and pydefect 0.10.1 for the correction"}, "notes": ["At a charge of −2 or above, the vacancy's holes can bond the anions around it in many ways. So further starting structures brought those anions together, or moved one towards the empty site. The most promising new structures, if any, were also relaxed in r²SCAN, and count where it finds them clearly lower. A still lower one isn't ruled out.", "The remaining notes are on the crystal's structure and ground state.", "The ground state's two gaps alone don't show whether spin–orbit coupling has inverted the bands.", "With spin–orbit coupling a gap in r²SCAN is usually too narrow, unless the bands are inverted, so it needn't be nearer the real one than the gap without."], "caution": "Some of these results are doubtful; see the notes after them.", "values": {"host_band_gap_eV": 2.09, "stable_charges": null, "transition_levels": [{"charges": "0/-1", "above_valence_band_eV": null, "below_conduction_band_eV": null}, {"charges": "-1/-2", "above_valence_band_eV": null, "below_conduction_band_eV": null}, {"charges": "-2/-3", "above_valence_band_eV": null, "below_conduction_band_eV": null}, {"charges": "-3/-4", "above_valence_band_eV": null, "below_conduction_band_eV": null}]}, "structure": {"origin_choice": 2, "cell": {"a": 10.423}, "sites": [["Bi", "16c", 0, 0, 0], ["Pt", "16d", 0.5, 0.5, 0.5], ["O", "8a", 0.125, 0.125, 0.125], ["O", "48f", 0.4183, 0.125, 0.125]], "relaxed_in": "r²SCAN", "starting_structure": "a calculated one from the Materials Project"}, "ground_state": {"method": "r²SCAN", "program": "our DFT code", "energy_above_hull_meV_per_atom": 11, "magnetic_order": "none"}, "notes_on_the_results": {"notes": ["Charges from +2 to −4 were calculated, in a supercell of 88 atoms whose images lie 10.4 Å apart. There, at one mean-value k-point, away from Γ, VASP relaxed 22 defect structures with PBEsol, and then, with r²SCAN, the best at each charge that the defect held. A relaxation stops, often at its first step in the second functional, once it is predicted to gain under 4 meV more in the first or 8 meV in the second, and that gain is counted. One that runs out of steps may have up to 50 meV left. The size correction (after Kumagai and Oba) uses a static permittivity of 34.", "VASP then ran HSE06 on two of the defect's structures and on the perfect cell, with the atoms held. Those are the states that were stable in r²SCAN or might become so, and the hybrid hasn't tested any other charge. The valence-band top is the perfect cell's highest level, moved by r²SCAN's step from its k-point to the true top, and the gap of 2.1 eV is HSE06's by our DFT code. These values leave out spin–orbit coupling, which narrows the ground state's gap by 0.25 eV.", "As the Fermi level rises through the gap, the defect's charge seems to go from 0 to −1, then −2, then −3, then −4. (0/−1) isn't settled: at a charge of 0, a further hole may well be held like the one before it, but this method can't show by how much. (−1/−2) isn't settled: at a charge of −1, a further hole may well be held like the one before it, but this method can't show by how much. (−2/−3) isn't settled: at a charge of −2, a further hole may well be held like the one before it, but this method can't show by how much. (−3/−4) isn't settled: at a charge of −3, no state was found that holds its hole, but with a calculated band mass of 1.8 free-electron masses that would be bound too tightly for a hydrogen-like model. It isn't known whether the defect can turn positive.", "Counting from the valence-band top, the study from r²SCAN's energies, in the same gap, has (0/−1) not settled; (−1/−2) not settled; (−2/−3) not settled; (−3/−4) not settled. Not all of that study's levels are settled.", "At a charge of −4, its 6 nearest O (at first 2.03 Å away) move about 0.15 Å outwards.", "In HSE06 some of the charge is in a band at a charge of −3, so that state is left out.", "These further numbers aren't settled. A state at a charge of −3 isn't counted, since some of the charge is in a band. If it is counted, then by HSE06's own states, at −3 and −4, (−3/−4) lies 0.15 eV above the valence-band top. The energy of so spread a hole depends on the cell. At its one k-point, the perfect crystal's highest filled level lies 0.08 eV below the valence-band top, and the hole gains up to 0.12 eV by exchange with itself.", "The study in r²SCAN has these doubts, which the hybrid hasn't tested. With the Fermi level at the valence-band top, Bi on Pt's site and a distant vacancy of Bi together cost 2.3 eV less, so there this vacancy may turn into such a pair.", "The remaining notes are on the crystal's structure and ground state.", "In our tests on compounds of Rh, Ir, Pd, Pt or Au with oxygen or a halogen, so narrow a gap in r²SCAN was typically 45 to 65% narrower than HSE06's, which may itself be too wide."], "on_the_method": {"known_error": "This sort of defect wasn't checked systematically, but donors' levels deeper than 0.1 eV were 0.3 eV from measured ones on average, and anion vacancies' 0.5 eV."}}, "run_times": {"this_property": ["Our DFT code, HSE06 single point (22 atoms, 4×4×4 k-mesh): 23 s on 16 vCPUs (AMD EPYC).", "Our DFT code, r²SCAN single point with band energies (22 atoms, 4×4×4 k-mesh, bands at 4 k-points): 14 s on 4 vCPUs (Intel Xeon).", "Our DFT code, r²SCAN DFPT Γ-point phonons, permittivity and Born charges with their ground state (22 atoms, 5×5×5 k-mesh, further k-points of its own for the field's response): 86 s on 16 vCPUs (AMD EPYC).", "Our DFT code, r²SCAN DFPT Γ-point phonons with their ground state (22 atoms, 7×7×7 k-mesh): 2.9 min on 16 vCPUs (AMD EPYC).", "pydefect, finite-size charge corrections, 19 runs: 1 to 4 s each on 4 vCPUs, summing to 49 s.", "Its runs, timed or not, include those on the perfect crystal, and the semilocal search for the defect's structures."]}}